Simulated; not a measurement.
{"formula": "Ac2AgNiO6", "space_group": "P2_1/c", "property": "relaxed structure and formation energy", "method": {"name": "r²SCAN+U (U = 2.4 eV on Ni)", "program": "dft", "known_error": "On oxides and halides with a U in our tests, it missed measured formation enthalpies by 0.03 eV per atom and volumes by 1% on average."}, "notes": ["A learned potential took the relaxation's first steps, and DFT finished it. No distortion of lower symmetry was looked for, except any that an order of spins or orbitals brings, so the crystal may be unstable against one.", "The values with spin–orbit coupling rest on a further run, with no atom moved and the spins started along c. All the others leave it out.", "The hull is built from a list of measured and predicted phases of these elements, in the same method. Most of those were relaxed by a learned potential and then loosely by DFT, which in a few left the potential's cell as it was.", "The energies of the metals with a U, and of O₂, F₂ and Cl₂, each have a shift that is fitted to measured formation enthalpies.", "The states at the Fermi level are averaged over about 0.1 eV.", "A label such as O1 counts that element's sites, in the structure's order.", "The formation energy is relative to fcc Ag, Ni's fitted energy, fcc Ac and O₂'s fitted energy.", "Our list of phases has no other structure of this formula, so none was compared.", "Actinium has no stable isotope, so this crystal is radioactive.", "r²SCAN+U can choose the wrong magnetic order, or give one to a crystal that really has none."], "caution": "Some of these results are doubtful; see the notes after them.", "values": {"formation_energy_eV_per_atom": -2.202, "energy_above_hull_meV_per_atom": 76, "band_gap_eV": 0.0, "states_at_fermi_level_per_eV_per_atom": 0.15, "unenhanced_sommerfeld_coefficient_mJ_per_K2_per_mol_of_atoms": 0.35, "density_g_per_cm3": 9.12, "volume_Å3_per_atom": 13.05, "magnetic_order": "antiferromagnetic", "kind_of_order_is_decided_in_this_method": false, "net_moment_μB_per_formula_unit": 0.0, "formation_energy_with_spin_orbit_eV_per_atom": -2.199, "band_gap_with_spin_orbit_eV": 0.0, "states_at_fermi_level_with_spin_orbit_per_eV_per_atom": 0.15, "dimensions_of_bonding": 3, "is_polar": false, "nearest_neighbours_Å": {"Ni–O": 1.94, "Ag–O": 2.06, "Ac–O": 2.55}, "neighbours": {"Ag": "6 O (2 at 2.06, 2 at 2.16 and 2 at 2.17 Å) [AgO₆ octahedron, angles 86 to 94°]", "Ni": "6 O (4 at 1.94 and 2 at 1.98 Å) [NiO₆ octahedron]", "Ac": "12 O at 2.55 to 3.27 Å [distorted AcO₁₂ cuboctahedron]", "O1": "1 Ni at 1.98 Å, 1 Ag at 2.06 Å (Ni–O–Ag 158°) and 3 Ac (1 at 2.55, 1 at 2.75 and 1 at 2.98 Å)", "O2": "1 Ni at 1.94 Å, 1 Ag at 2.16 Å (Ni–O–Ag 163°) and 4 Ac at 2.59 to 3.14 Å", "O3": "1 Ni at 1.94 Å, 1 Ag at 2.17 Å (Ni–O–Ag 162°) and 4 Ac (3 at 2.57 to 2.88 and 1 at 3.23 Å)"}, "shortest_distances_of_other_pairs_Å": {"Ni–Ac": 3.38, "Ag–Ac": 3.4, "Ac–Ac": 3.93, "Ag–Ni": 3.96}, "lowest_mixture_of_other_formulas": [{"formula": "AcAgO3", "space_group": "Pbcm", "share_of_atoms": 0.5, "formation_energy_eV_per_atom": -2.076, "structure_is_from": "Alexandria"}, {"formula": "AcNiO3", "space_group": "Pm-3m", "share_of_atoms": 0.5, "formation_energy_eV_per_atom": -2.481, "structure_is_from": "the Materials Project"}], "energy_above_that_mixture_meV_per_atom": 76}, "structure": {"cell": {"a": 5.812, "b": 5.672, "c": 9.732, "beta": 125.57}, "sites": [["Ag", "2a", 0, 0, 0], ["Ni", "2d", 0.5, 0, 0.5], ["Ac", "4e", 0.2564, 0.0155, 0.7521], ["O", "4e", 0.1887, 0.0055, 0.2558], ["O", "4e", 0.2864, 0.7231, 0.0358], ["O", "4e", 0.318, 0.2451, 0.0356]], "relaxed_in": "r²SCAN+U (U = 2.4 eV on Ni)", "before_relaxation": {"source": "a calculated one from the Alexandria database", "space_group": "P2_1/c", "cell": {"a": 5.871, "b": 5.84, "c": 9.859, "beta": 125.68}, "sites": [["Ag", "2a", 0, 0, 0], ["Ni", "2d", 0.5, 0, 0.5], ["Ac", "4e", 0.2598, 0.0385, 0.7521], ["O", "4e", 0.1698, 0.0254, 0.2519], ["O", "4e", 0.2559, 0.714, 0.0415], ["O", "4e", 0.347, 0.2304, 0.0438]]}}, "notes_on_the_results": {"notes": ["Through its 6 O, Ag shares faces with 8 Ac, and corners with 6 Ni. Through its 6 O, Ni shares faces with 8 Ac, and corners with 6 Ag. Through its 12 O, Ac shares faces with 4 Ag, 4 Ni and 6 Ac, and corners with 12 Ac.", "The magnetic order is undecided, since the lowest states are too close to rank with confidence.", "Occupations of the d shells' natural orbitals, out of 1 for each spin, with U = 2.4 eV on Ni: Ni, majority 1.00 × 3, 0.85, 0.80 and minority 1.00, 0.99 × 2, 0.31, 0.25.", "The electrons with a U may settle in several states, and this is the lowest that a search found in this cell.", "Its electrons could fill whole bands, but these overlap the next by at least 0.76 eV.", "The crystal comes out as a metal with its U, which suits insulators: a U favours moments, and an order of charges or orbitals that would open a gap can be missed."]}, "run_times": {"relaxation_and_ground_state": ["The learned potential PET-OMat, first guess at the structure, which DFT may not use (20 atoms): 10 s on 4 vCPUs (AMD EPYC).", "r²SCAN+U single point, 9 runs (20 atoms): from 52 s (72 k-points, light settings) to 3.2 min (36 k-points, spin-polarised) on 4 vCPUs (Intel Xeon), summing to 24 min.", "r²SCAN+U single point, 40 runs (spin-polarised): from 36 s (40 atoms, 12 k-points, light settings) to 14 min (40 atoms, 200 k-points) on 16 vCPUs (Intel Xeon), summing to 81 min.", "r²SCAN+U search for the lowest filling of the orbitals, 3 runs (spin-polarised, light settings): from 91 s (20 atoms, 8 k-points) to 3.4 min (20 atoms, 12 k-points) on 4 vCPUs (Intel Xeon), summing to 6.6 min.", "r²SCAN+U relaxation, 10 runs: from 4.8 min (20 atoms, 350 k-points, 7 steps) to 2.4 h (40 atoms, 80 k-points, spin-polarised, 22 steps) on 16 vCPUs (Intel Xeon), summing to 6.2 h.", "r²SCAN+U relaxation (40 atoms, 80 k-points, spin-polarised, 31 steps): 4.9 h on 32 vCPUs (Intel Xeon).", "r²SCAN+U relaxation, with its SCF unconverged (40 atoms, 80 k-points, spin-polarised, 14 steps): 86 min on 16 vCPUs (Intel Xeon).", "r²SCAN+U single point with band energies (40 atoms, 200 k-points, bands at 137 k-points, spin-polarised): 37 min on 16 vCPUs (Intel Xeon).", "r²SCAN+U single point with density of states (40 atoms, 36 k-points, 288-point k-mesh for the density of states, spin-polarised): 8.6 min on 16 vCPUs (Intel Xeon).", "r²SCAN+U+SOC single point with density of states (40 atoms, 36 k-points, 288-point k-mesh for the density of states): 67 min on 16 vCPUs (Intel Xeon).", "Together these used 335 vCPU-hours."]}}